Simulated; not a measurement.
{"formula": "Ag2CO3", "space_group": "P2_1/m", "property": "dielectric response", "method": {"name": "r²SCAN perturbation theory, at 0 K", "program": "dft", "known_error": "In our tests against measurements, in r²SCAN, electronic permittivities under 5, in transition metals' compounds, were typically 10% off (4 crystals), and static ones under 20 were 4% off (85, mostly measured at room temperature)."}, "notes": ["In our tests on crystals that have gaps under 1.5 eV and no Pb or Bi, the electronic permittivity was up to 40% off.", "The indices and the reflectance, at normal incidence, hold well below the gap and above the vibrations, and the polarisability is by Clausius and Mossotti's relation. A single permittivity is a mean over directions, and the single index and the reflectance follow from the mean electronic permittivity. The principal indices are listed lowest first, and the birefringence is their spread.", "Tensors have x along a and y in the plane of a and b, and a Born tensor is that of the atom at its site's listed position, with a row for each direction of the field. An element's sites are numbered in the structure's order.", "The listed frequencies are harmonic, at Γ and transverse, with each degenerate set given once. Stability away from Γ wasn't calculated.", "The remaining notes are on the crystal's structure and ground state.", "r²SCAN puts Cu's and Ag's filled d levels too high, so such a compound's gap is typically 0.8 to 1.5 eV too narrow, and can close."], "caution": "Some of these results are doubtful; see the notes after them.", "structure": {"cell": {"a": 3.181, "b": 9.642, "c": 4.904, "beta": 93.62}, "sites": [["Ag", "4f", 0.236, 0.0716, 0.2007], ["C", "2e", 0.797, 0.25, 0.7148], ["O", "2e", 0.9738, 0.25, 0.9603], ["O", "4f", 0.2906, 0.6348, 0.4068]], "relaxed_in": "r²SCAN", "starting_structure": "a measured one from the Crystallography Open Database"}, "values": {"static_permittivity": 12.5, "electronic_permittivity": 4.23, "ionic_permittivity": 8.25, "refractive_index": 2.06, "principal_refractive_indices": [1.938, 2.11, 2.118], "birefringence": 0.181, "reflectance_below_the_gap": 0.12, "electronic_polarisability_Å3_per_formula_unit": 9.29, "static_permittivity_tensor": [[16.0, 0, -2.11], [0, 11.9, 0], [-2.11, 0, 9.54]], "electronic_permittivity_tensor": [[3.93, 0, 0.3], [0, 4.49, 0], [0.3, 0, 4.28]], "born_charges_e": [{"site": "Ag", "mean": 1.35, "tensor": [[1.05, -0.04, 0.1], [-0.12, 1.5, -0.21], [0.05, -0.29, 1.49]]}, {"site": "C", "mean": 2.16, "tensor": [[0.76, 0, 1.01], [0, 3.36, 0], [0.93, 0, 2.37]]}, {"site": "O1", "mean": -1.58, "tensor": [[-1.06, 0, -0.66], [0, -1.47, 0], [-0.61, 0, -2.23]]}, {"site": "O2", "mean": -1.64, "tensor": [[-0.91, 0.21, -0.27], [0.32, -2.45, 0.84], [-0.21, 0.45, -1.56]]}], "infrared_active_frequencies_cm-1": [17, 50, 68, 108, 124, 138, 249, 276, 292, 715, 718, 787, 1085, 1340, 1408], "permittivity_that_each_adds": [1.04, 0.66, 4.09, 0.85, 0.02, 0.03, 0.61, 0.21, 0.36, 0.0, 0.0, 0.02, 0.0, 0.15, 0.19], "other_optical_frequencies_cm-1": [53, 62, 75, 89, 124, 128, 132, 146, 146, 206, 290, 326, 729, 729, 787, 1086, 1362, 1514], "highest_polar_longitudinal_frequency_cm-1": 1497}, "ground_state": {"method": "r²SCAN", "program": "dft", "energy_above_hull_meV_per_atom": 0, "magnetic_order": "none"}, "notes_on_the_results": {"notes": ["Of the 8.25 that the ions add to the mean permittivity, 4.09 comes from the vibration at 68 cm⁻¹ (kinetic energy 58% O, 28% Ag and 14% C), 1.04 from that at 17 cm⁻¹ (97% Ag) and 0.85 from that at 108 cm⁻¹ (74% Ag and 21% O). The polar vibrations' mean frequency, weighted by what each adds and taken over inverse squares, is 40 cm⁻¹.", "The lowest optical vibration's kinetic energy is 97% Ag, and the highest one's 71% C and 29% O.", "The lowest frequency is too near zero to tell whether the crystal would distort, since for such a vibration a real one under 20 cm⁻¹ can't be told from an imaginary one.", "The structure's symmetry forbids piezoelectricity."]}, "run_times": {"this_property": ["r²SCAN DFPT Γ-point phonons, permittivity and Born charges with their ground state (12 atoms, 96 k-points, 384-point k-mesh for the field's response in a reduced basis): 5.2 min on 16 vCPUs (Intel Xeon)."]}}